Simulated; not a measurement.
{"formula": "InAlN2", "space_group": "Pmc2_1", "property": "point defect", "of": {"defect": "Mg on In's site"}, "method": {"name": "DD-RSH-CAM supercell at one k-point, with the atoms held where r²SCAN left them after a search in PBEsol, and corrected for its size", "program": "VASP 6.6.1, with our DFT code for the band gap and the permittivities, and pydefect 0.10.1 for the correction", "known_error": "Four deep acceptors' levels were 0.4 to 1.2 eV deeper than measured."}, "notes": ["Charges from +1 to −1 were calculated, in a supercell of 64 atoms whose images lie 10.3 Å apart. There, at one mean-value k-point, away from Γ, VASP relaxed seven defect structures with PBEsol, and then, with r²SCAN, the best at each charge that the defect held. A relaxation stops, often at its first step in the second functional, once it is predicted to gain under 4 meV more in the first or 8 meV in the second, and that gain is counted. One that runs out of steps may have up to 50 meV left. The size correction (after Kumagai and Oba) uses a static permittivity of 9.6 to 11.0 by axis.", "Only the nearest neighbours are listed, so longer bonds may be left out.", "The remaining notes are on the crystal's structure and ground state.", "The gap in r²SCAN is typically 20 to 30% too narrow, by our tests."], "structure": {"cell": {"a": 3.294, "b": 5.771, "c": 5.372}, "sites": [["In", "2a", 0, 0.176, 0], ["Al", "2b", 0.5, 0.3394, 0.4984], ["N", "2a", 0, 0.1893, 0.5937], ["N", "2b", 0.5, 0.3659, 0.1484]], "relaxed_in": "r²SCAN", "starting_structure": "an ordered model of a disordered alloy, made by putting other elements into a structure from the Materials Project or the Crystallography Open Database and relaxing it with the learned potential PET-OMat"}, "values": {"host_band_gap_eV": 2.89, "stable_charges": [0, -1], "further_charges_may_be_stable": true, "transition_levels": [{"charges": "0/-1", "above_valence_band_eV": 0.87, "below_conduction_band_eV": 2.02}]}, "ground_state": {"method": "r²SCAN", "program": "our DFT code", "energy_above_hull_meV_per_atom": 39, "magnetic_order": "none"}, "notes_on_the_results": {"notes": ["VASP then ran DD-RSH-CAM on three of the defect's structures and on the perfect cell, with the atoms held. Those are the states that were stable in r²SCAN or might become so, and the hybrid hasn't tested any other charge. The valence-band top is the perfect cell's highest level, moved by r²SCAN's step from its k-point to the true top, and the gap of 2.9 eV is DD-RSH-CAM's by our DFT code. DD-RSH-CAM's share of exact exchange falls from 100% at short range to 18% at long range, which is the inverse of the crystal's electronic permittivity, and is half way between at 0.4 Å.", "As the Fermi level rises through the gap, the defect's charge goes from 0 to −1. (0/−1) lies 0.87 eV above the valence-band top and 2.02 eV below the conduction-band bottom. No positive state was found to be stable in the gap (but no starting structure put a second hole into the first one's distortion).", "Counting from the valence-band top, the study from r²SCAN's energies, in HSE06's gap of 2.5 eV, has (0/−1) at 0.58 eV. That puts (0/−1) 1.92 eV below HSE06's conduction-band bottom. That study's energy at a charge of 0 isn't plain r²SCAN's, whose self-interaction tends to spread a carrier. The trapped hole's energy is taken from its orbital, as calculated in the same structure without that carrier.", "At a charge of −1, it has 4 N at 2.07 to 2.14 Å, where In had 4 N at 2.13 to 2.18 Å. At a charge of 0, with one unpaired electron and 63% of the atoms' spin on one N, it has 4 N at 2.06 to 2.24 Å, where In had 4 N at 2.13 to 2.18 Å.", "With self-interaction taken out, the study in r²SCAN traps a hole 0.58 eV from the valence-band top, at a charge of 0. Methods can differ by half an eV or more on such a carrier, even on one structure.", "The remaining notes are on the crystal's structure and ground state.", "Another structure of this formula, one from the Materials Project in space group Pna2_1, lies 26 meV per atom below the crystal."]}, "run_times": {"this_property": ["Our DFT code, r²SCAN DFPT permittivity and Born charges with their ground state (8 atoms, 144 k-points, further k-points of its own for the field's response): 15 s on 16 vCPUs (AMD EPYC).", "Our DFT code, RPA@r²SCAN dielectric matrix at one q-point with its ground state (8 atoms, 4 k-points, 917 empty bands, 150 eV screening cutoff): 14 s on 16 vCPUs (AMD EPYC).", "Our DFT code, DD-RSH-CAM single point (8 atoms, 108 k-points): 25 s on 16 vCPUs (AMD EPYC).", "Our DFT code, DD-RSH-CAM's screened stand-in single point with band energies (8 atoms, 108 k-points, bands at 2 k-points): 31 s on 16 vCPUs (AMD EPYC).", "Our DFT code, r²SCAN single point (8 atoms, 90 k-points): 6 s on 4 vCPUs (AMD EPYC).", "Our DFT code, HSE06 single point with band energies (8 atoms, 108 k-points, bands at 2 k-points): 31 s on 16 vCPUs (AMD EPYC).", "Our DFT code, r²SCAN single point with band energies (8 atoms, 250 k-points, bands at 4 k-points): 8 s on 4 vCPUs (AMD EPYC).", "Our DFT code, r²SCAN DFPT Γ-point phonons, permittivity and Born charges with their ground state (8 atoms, 144 k-points, further k-points of its own for the field's response): 22 s on 16 vCPUs (AMD EPYC).", "pydefect, finite-size charge corrections, 14 runs: 2 to 3 s each on 4 vCPUs (AMD EPYC), summing to 31 s.", "Its runs, timed or not, include those on the perfect crystal, and the semilocal search for the defect's structures."]}}